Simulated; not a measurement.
{"material": "perovskite CaTiO₃ with 4 Zr for Ti in 8 formula units, with its cations in a quasi-random order, stress-free", "wanted": "its permittivity, soft modes and gap, as a capacitor's dielectric", "series": ["perovskite ATiO₃ with 4 Zr for Ti in 8 formula units, with its cations in a quasi-random order, stress-free: A changes", "perovskite CaTiO₃ with n times 1 Zr for Ti, with its cations in a quasi-random order, stress-free: the share changes", "perovskite CaTiO₃ with 4 M for Ti in 8 formula units, with its cations in a quasi-random order, stress-free: M changes"], "method": "Plane-wave PAW DFT in VASP 6.6.1 (a patched build, r10), at 0 K and without spin, in a neutral periodic cell, Ca₈Ti₄Zr₄O₂₄. It has a cutoff of 600 eV, mostly the GW potentials, a correction for Pulay stress, and 8 k-points, moved a quarter of a step off Γ. Its cations' order is the one in that cell whose pair correlations are nearest to a random alloy's. The learned potential PET-MAD searched for distortions from 34 shaken starts, and PBEsol relaxed its lowest 3 minima and went on from the lowest. As the cell repeats, its added Zr atoms form an endless network of sites under 4 Å apart. Each functional relaxed the atoms and the lattice itself, and went on downhill wherever a vibration at Γ was unstable, alone or with a strain, whose stiffness was taken from the learned potential. So only distortions with this cell's period were tried. Force constants are by central differences: along all 117 directions in PBEsol, and along the soft and polar ones (18 in r²SCAN+rVV10 and 20 in the LDA) in the others, with PBEsol's between the rest. Optical permittivities and Born charges are by perturbation theory, which VASP doesn't have for meta-GGAs. So each permittivity that is labelled r²SCAN+rVV10 has that functional's structure and forces, but PBEsol's optical part and Born charges on that structure. For fields of 1 MV/cm, the atoms are relaxed at fixed strain under the field's forces on their zero-field Born charges, with the symmetry that the field leaves. Gaps are on a finer mesh through Γ. A hybrid's is for the r²SCAN+rVV10 structure, as PBEsol's gap there plus the hybrid's change from it on a coarse mesh. The dielectric-dependent hybrid is PBE0 with its share of exact exchange set to 1 over PBEsol's mean optical permittivity there.", "definitions": "Permittivities are relative and at fixed strain, for one domain with classical ions at 0 K, and have no part from moving walls, hopping defects or carriers. a, b and c are the conventional axes of the ideal perovskite structure, as this cell deforms them. Where it shears them, values along a, b and c are along the three perpendicular directions that lie nearest to them. A mean is a third of the trace. A numerical range is for every force constant being 0.1 eV/Å² stiffer or softer, and a permittivity is given as over a value where a direction that carries a dipole is too flat to resolve. The permittivity between two fields is the change in electric displacement over the change in field, each applied to the relaxed cell. An axis's soft mode is the lowest transverse vibration that gives at least a tenth of the ions' permittivity along it, or else the one that gives most. Where several give about a tenth, a slight change in the forces can change which that is. A negative frequency is an imaginary one. A polar distortion is one that allows a polarisation which the ions on their ideal sites wouldn't, and may be only a dopant's off-centring. Shifts are from the nearest ideal sites, less the anions' mean shift. Their polarisation has no part from the electrons, and includes that of the atoms that move around a dopant or vacancy, which isn't ferroelectricity. Space groups hold within 0.012 Å, and coordinations are Hoppe's effective ones. A cell's framework is the bonds of the cations on Ti's sites, up to 1.3 times each one's mean length. The cell counts as its phase while it keeps most of the ideal framework's bonds, gains few others, and keeps roughly its shape, so it may be tilted, distorted, or rebuilt around a dopant.", "known_errors": ["Against measurements, where the first method is judged by marks that were set beforehand. In these checks alone, a cell with any polar distortion counts as having a 1/ε of 0, since none of the measured crystals is ferroelectric.", "1/ε of titanates and KTaO₃ at room temperature, in r²SCAN+rVV10, PBEsol and the LDA: 5 values are off by a mean 46%, 61% and 32%, or with signs −43%, −61% and −12% (mark 20%). That misses. Scored again afterwards, with each polar cell's own permittivity: 5 values are off by a mean 36%, 42% and 32%, or with signs −33%, −41% and −12%.", "1/ε of rutile, titanates and BaZrO₃ under 50 K, in r²SCAN+rVV10, PBEsol and the LDA: 6 values are off by a mean 32%, 49% and 31%, or with signs −27%, −49% and −2.7% (mark 20%). That misses.", "1/ε between undoped oxides or their axes, in r²SCAN+rVV10, PBEsol and the LDA: 20 changes are off by 23%, 24% and 26% of their mean size (mark 50%); the sign is right in 20, 20 and 20 of 20 (mark 80%). That passes. Scored again afterwards, with each polar cell's own permittivity: 20 changes are off by 24%, 26% and 26% of their mean size; the sign is right in 20, 19 and 20 of 20.", "1/ε with doping or alloying, in rutile, perovskites and MgO, where Al in rutile has only a sign, in r²SCAN+rVV10, PBEsol and the LDA: 7 changes are off by 132%, 122% and 136% of their mean size (mark 50%); the sign is right in 8, 5 and 7 of 10 (mark 80%). That misses. Scored again afterwards, with each polar cell's own permittivity: 7 changes are off by 62%, 72% and 63% of their mean size; the sign is right in 8, 6 and 7 of 10.", "Whether a crystal, alloy or strained film is ferroelectric when cold, in r²SCAN+rVV10, PBEsol and the LDA: it's right in 17, 15 and 17 of 19 (mark 80%). That passes.", "SrTiO₃'s permittivity between ±1 MV/cm at room temperature, from a fit that is probably extrapolated, and which of two directions in rutile a field lowers more, in r²SCAN+rVV10, PBEsol and the LDA: 1 value is off by 39%, 54% and 17%, or with signs 39%, 54% and 17% (mark 30%); the sign is right in 1, 1 and 1 of 1 (mark 100%). That misses.", "Undoped oxides' soft modes at room temperature, in r²SCAN+rVV10, PBEsol and the LDA: 11 values are off by a mean 17%, 27% and 15%, or with signs −14%, −27% and −9% (mark 15%). That misses.", "Undoped oxides' lattice constants at room temperature, in r²SCAN+rVV10, PBEsol and the LDA: 12 values are off by a mean 0.2%, 0.3% and 1.2%, or with signs −0.2%, −0.3% and −1.2% (mark 0.5%). That passes.", "Undoped oxides' optical permittivity, which for the first method is PBEsol's on its structure, in r²SCAN+rVV10, PBEsol and the LDA: 7 values are off by a mean 15%, 16% and 15%, or with signs 15%, 16% and 15% (mark 10%). That misses.", "Undoped oxides' gaps, mostly optical ones, in HSE06, the dielectric-dependent hybrid, r²SCAN+rVV10, PBEsol and the LDA: 18 values are off by a mean 8%, 6%, 29%, 42% and 40%, or with signs −2.6%, 3.0%, −29%, −42% and −40% (mark 10%); 11 changes are off by 38%, 20%, 38%, 48% and 43% of their mean size (mark 50%); the sign is right in 10, 11, 10, 9 and 10 of 11 (mark 80%). That passes.", "Undoped CaTiO₃'s permittivity in r²SCAN+rVV10 is about 290 to 590 along its axes, against a measured 170 at room temperature (quoted by Železný and others).", "A ferroelectric cell's permittivity is that of one frozen domain. So a dopant or strain that makes it more polar can lower it here, and yet raise it at room temperature, by bringing the Curie point nearer. No such permittivity has a check against measurements.", "A finer k-mesh moved a soft mode's force constant by up to 0.1 eV/Å² in rutile, anatase and SrTiO₃, which is about 3% of a permittivity of 100, and 30% of one of 1,000. Equivalent axes can differ by as much. Four cases were repeated whole on finer meshes, which moved their gaps by under 1%.", "In the first 63 repeats in Quantum ESPRESSO, with other potentials, PBEsol's 1/ε differed by a median 3%. Soft crystals differed more: KTaO₃'s permittivity was about 330 here and 2,500 there, and BaO's 109 and 75.", "A doped cell is one arrangement, and not an average over them. So the arrangement, and the cell's shape, can decide the sign of a change, and of a trend with the share.", "The learned potential slightly favours polar forms. Of the first 135 cells that were searched again from another seed, two ended lower, by 1 and 4 meV per formula unit. "], "doubts": ["Some of these results are doubtful; see the notes after them."], "static_permittivity_along_a_b_c": {"r²SCAN+rVV10": [43.4, 66.8, 46.7], "LDA": [41.1, 70.5, 49.6]}, "mean_static_permittivity": {"r²SCAN+rVV10": 52.3, "LDA": 53.8}, "principal_static_permittivities": {"r²SCAN+rVV10": [39.8, 44.7, 72.4], "LDA": [38.4, 46.0, 76.9]}, "optical_permittivity_along_a_b_c": {"LDA": [5.25, 5.2, 5.26]}, "its_share_of_the_ions'_permittivity": {"r²SCAN+rVV10": [0.08, 0.43, 0.14], "LDA": [0.08, 0.41, 0.11]}, "gap_eV": {"r²SCAN+rVV10": 3.42, "LDA": 2.92, "HSE06": 4.61, "dielectric-dependent hybrid": 4.82}, "dielectric-dependent_hybrid's_share_of_exact_exchange": 0.193, "space_group": {"r²SCAN+rVV10": "P1, with a polar distortion", "PBEsol": "P1, with a polar distortion", "LDA": "P1, with a polar distortion"}, "a_b_c_A": {"r²SCAN+rVV10": [3.924, 3.909, 3.91], "LDA": [3.88, 3.862, 3.866]}, "angles_deg": {"r²SCAN+rVV10": [90.3, 91.6, 89.7], "LDA": [90.3, 91.9, 89.7]}, "volume_per_formula_unit_A3": {"r²SCAN+rVV10": 59.96, "LDA": 57.89}, "mean_polar_shift_of_Ti_along_a_b_c_A": {"r²SCAN+rVV10": [0.063, -0.065, 0.046], "LDA": [0.056, -0.057, 0.039]}, "polarisation_of_the_ions'_shifts_by_formal_charges_uC_per_cm2": {"r²SCAN+rVV10": 8.3, "LDA": 7.5}, "mean_angle_at_the_anions_that_join_octahedra_deg": {"r²SCAN+rVV10": 148.7, "LDA": 147.7}, "what_explains_them_in_r²SCAN+rVV10": {"by_element": {"Ca": {"mean_bond_A": 2.444, "shortest_bond_A": 2.292, "coordination": 6.8, "largest_shift_A": 0.36}, "Ti": {"mean_bond_A": 1.952, "shortest_bond_A": 1.842, "coordination": 5.4, "largest_shift_A": 0.16}, "Zr": {"mean_bond_A": 2.079, "shortest_bond_A": 2.047, "coordination": 6.0, "largest_shift_A": 0.03}, "O": {"largest_shift_A": 0.69}}, "framework's_bonds": {"ideal": 48, "lost": 0, "new": 0}, "valence_edge": {"over_the_mean_potential_at_the_oxygen_cores_eV": 121.64, "elements'_shares": {"O": 0.95}}, "conduction_edge": {"over_the_mean_potential_at_the_oxygen_cores_eV": 125.06, "elements'_shares": {"Ti": 0.83, "O": 0.08, "Zr": 0.07}}}, "changes": {"from": "perovskite CaTiO₃, stress-free", "1000 over the mean static permittivity": {"r²SCAN+rVV10": 17.1, "LDA": 13.4, "methods_agree_on_the_sign": "yes", "note": "In PBEsol this change is only an estimate, since a direction in the cell that it's compared with is too flat to resolve. With a force constant of 0.02 eV/Å² there, 1000 over that cell's permittivity is 0.2, but it could be from 0 to 0.9."}, "the permittivity between fields of ±1 MV/cm along the most polarisable axis": {"r²SCAN+rVV10": -127.1, "LDA": -80.6, "methods_agree_on_the_sign": "yes"}, "the gap, in eV": {"r²SCAN+rVV10": 0.58, "LDA": 0.5, "HSE06": 0.64, "dielectric-dependent hybrid": 0.96, "methods_agree_on_the_sign": "yes"}}, "r²SCAN+rVV10_structure": {"cell_A": [[7.848, 0.022, -0.113], [0.022, 7.819, -0.017], [-0.113, -0.017, 7.819]], "fractional_positions": {"Ca": "0.9743 0.0077 0.0203; 0.9915 0.0039 0.5331; 0.0400 0.4899 0.9821; 0.0257 0.4855 0.4732; 0.4760 0.0086 0.0319; 0.4633 0.0007 0.5227; 0.5095 0.4939 0.9710; 0.5254 0.4911 0.4753", "Ti": "0.2604 0.2444 0.2635; 0.2551 0.2393 0.7619; 0.2475 0.7364 0.7469; 0.7645 0.2539 0.2470", "Zr": "0.2484 0.7504 0.2486; 0.7483 0.2511 0.7497; 0.7505 0.7502 0.2502; 0.7512 0.7498 0.7503", "O": "0.2905 0.2914 0.9969; 0.9930 0.2974 0.2065; 0.2146 0.0102 0.1938; 0.2061 0.2096 0.4964; 0.0098 0.2067 0.7900; 0.3071 0.0089 0.7775; 0.3024 0.7087 0.9910; 0.9984 0.6984 0.1879; 0.2785 0.4899 0.3004; 0.2003 0.7953 0.5063; 0.0115 0.8052 0.7974; 0.1938 0.5050 0.7225; 0.7051 0.1970 0.0073; 0.4904 0.2029 0.2941; 0.8142 0.0104 0.2863; 0.7886 0.3051 0.4917; 0.4889 0.3017 0.7070; 0.7194 0.0015 0.6733; 0.6956 0.8152 0.9984; 0.4997 0.8028 0.3060; 0.6814 0.4904 0.2148; 0.8071 0.6854 0.5010; 0.4899 0.7034 0.6970; 0.7824 0.5003 0.8291"}}, "notes_on_the_results": {"doubts": ["In r²SCAN+rVV10, PBEsol and the LDA the cell is polar, so its permittivity may be a frozen ferroelectric's, and far from that at room temperature."]}, "run_times": ["a search with the learned potential PET-MAD, 3 runs (20 to 40 atoms): 64 to 247 s each on 16 vCPUs (AMD EPYC).", "PBEsol relaxation in VASP, 4 runs (40 atoms): 284 to 352 s each on 32 vCPUs (AMD EPYC).", "PBEsol forces on displaced atoms in VASP, 13 runs (40 atoms): 1,075 to 2,308 s each on 32 vCPUs (AMD EPYC, Intel Xeon).", "r²SCAN+rVV10 relaxation in VASP (40 atoms): 1,065 s on 32 vCPUs (AMD EPYC).", "PBEsol permittivity and Born charges by perturbation theory in VASP, 2 runs (40 atoms): 1,370 to 1,709 s each on 32 vCPUs (AMD EPYC, Intel Xeon).", "r²SCAN+rVV10 forces on displaced atoms in VASP, 7 runs (40 atoms): 956 to 2,125 s each on 32 vCPUs (AMD EPYC, Intel Xeon).", "r²SCAN+rVV10 relaxation under constant forces in VASP, 2 runs (40 atoms): 1,499 to 1,661 s each on 32 vCPUs (AMD EPYC).", "r²SCAN+rVV10 levels on a fine mesh in VASP (40 atoms): 870 s on 32 vCPUs (Intel Xeon).", "PBEsol relaxation under constant forces in VASP, 3 runs (40 atoms): 218 to 1,511 s each on 32 vCPUs (AMD EPYC, Intel Xeon).", "PBEsol levels on a fine mesh in VASP, 2 runs (40 atoms): 371 to 674 s each on 32 vCPUs (AMD EPYC, Intel Xeon).", "LDA relaxation in VASP (40 atoms): 308 s on 32 vCPUs (AMD EPYC).", "LDA forces on displaced atoms in VASP, 6 runs (40 atoms): 140 to 1,592 s each on 32 vCPUs (AMD EPYC, Intel Xeon).", "LDA permittivity and Born charges by perturbation theory in VASP (40 atoms): 2,390 s on 32 vCPUs (AMD EPYC).", "LDA relaxation under constant forces in VASP, 2 runs (40 atoms): 359 to 465 s each on 32 vCPUs (AMD EPYC, Intel Xeon).", "LDA levels on a fine mesh in VASP (40 atoms): 537 s on 32 vCPUs (AMD EPYC).", "HSE06 single point in VASP, 3 runs (20 to 40 atoms): 455 to 948 s each on 32 vCPUs (AMD EPYC, Intel Xeon).", "dielectric-dependent hybrid single point in VASP (40 atoms): 992 s on 32 vCPUs (Intel Xeon).", "PBEsol relaxation in VASP, 4 runs (20 atoms): 86 to 145 s each on 16 vCPUs (AMD EPYC, Intel Xeon).", "PBEsol forces on displaced atoms in VASP, 4 runs (20 atoms): 560 to 636 s each on 16 vCPUs (AMD EPYC).", "r²SCAN+rVV10 relaxation in VASP, 2 runs (20 atoms): 630 to 686 s each on 16 vCPUs (AMD EPYC).", "PBEsol permittivity and Born charges by perturbation theory in VASP, 2 runs (20 atoms): 764 to 872 s each on 16 vCPUs (AMD EPYC).", "r²SCAN+rVV10 forces on displaced atoms in VASP, 5 runs (20 atoms): 498 to 1,066 s each on 16 vCPUs (AMD EPYC, Intel Xeon).", "LDA relaxation in VASP, 2 runs (20 atoms): 141 to 154 s each on 16 vCPUs (AMD EPYC).", "LDA forces on displaced atoms in VASP, 3 runs (20 atoms): 151 to 623 s each on 16 vCPUs (AMD EPYC).", "PBEsol levels on a fine mesh in VASP, 2 runs (20 atoms): 107 to 126 s each on 16 vCPUs (AMD EPYC, Intel Xeon)."]}